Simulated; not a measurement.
{"formula": "Ba3Th2ZrAs6", "space_group": "C2/m", "property": "effective masses", "method": {"name": "r²SCAN+rVV10 without spin–orbit coupling or phonons, as the bare bands' conductivity masses, averaged over each edge's carriers at 300 K", "program": "The DFT code and BoltzTraP2 26.3.1", "known_error": "We have no test on the bands of thorium, whose masses depend strongly on the functional."}, "notes": ["A carrier's mass is the harmonic mean over directions.", "The distance to the next band is the least at one k-point, among the states within 0.1 eV of the edge.", "In reality an actinide's 5f bands are much changed by spin–orbit coupling and by correlation, which are left out, so the figures for any edge that is made of them are only a rough guide.", "Coordinates of k are in the reciprocal axes of the conventional cell.", "The remaining notes are on the crystal's structure and ground state.", "With spin–orbit coupling a gap in r²SCAN+rVV10 is usually too narrow, so it needn't be nearer the real one than the gap without."], "caution": "The crystal's structure or ground state is in some doubt; see the notes after the results.", "structure": {"cell": {"a": 7.461, "b": 12.925, "c": 7.872, "beta": 108.46}, "sites": [["Ba", "2a", 0, 0, 0], ["Ba", "4g", 0, 0.3316, 0], ["Th", "4h", 0, 0.1664, 0.5], ["Zr", "2d", 0, 0.5, 0.5], ["As", "4i", 0.2518, 0, 0.7096], ["As", "8j", 0.2286, 0.3408, 0.7083]], "relaxed_in": "r²SCAN+rVV10", "starting_structure": "a calculated one from the Alexandria database"}, "values": {"electron_mass_mₑ": 0.24, "electron_masses_by_direction_mₑ": {"at 2° from [101]": 0.22, "along b": 0.24, "along [10−1]": 0.25}, "electron_density_of_states_mass_mₑ": 0.62, "effective_density_of_conduction_states_at_300_K_per_cm3": 1.2e+19, "conduction_bottom_at": "zone-boundary point k = (0, 1, 0)", "distance_to_the_next_conduction_band_eV": 0.62, "hole_mass_mₑ": 0.42, "hole_masses_by_direction_mₑ": {"along a": 0.35, "along b": 0.36, "normal to the ab plane": 0.7}, "hole_density_of_states_mass_mₑ": 0.69, "effective_density_of_valence_states_at_300_K_per_cm3": 1.4e+19, "valence_top_at": "Γ", "distance_to_the_next_valence_band_eV": 0.0}, "ground_state": {"method": "r²SCAN+rVV10", "program": "dft", "energy_above_hull_meV_per_atom": 21, "magnetic_order": "none"}, "notes_on_the_results": {"notes": ["Two bands meet at the valence top, to within 5 meV.", "The remaining notes are on the crystal's structure and ground state.", "In r²SCAN+rVV10, a gap as narrow as this crystal's is often half the real one, or less."]}, "run_times": {"this_property": ["r²SCAN+rVV10 single point with band energies, 6 runs (12 atoms, 80 k-points): from 7 s (bands at 53 k-points) to 76 s (bands at 320 k-points) on 16 vCPUs, summing to 3.6 min.", "BoltzTraP2, band interpolation and Boltzmann transport (12 atoms, 5 bands, 764 irreducible k-points): 26 s on 4 vCPUs (AMD EPYC).", "Together these used 60 vCPU-minutes."]}}